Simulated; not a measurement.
{"formula": "RaSrMgP2", "space_group": "Cmc2_1", "property": "electric field gradients and quadrupole couplings", "method": {"name": "r²SCAN+rVV10", "program": "dft", "known_error": "In our tests on 74 crystals, 83 quadrupole couplings of various elements lay typically 10% from the measured ones, and within 25% four times in five, though small ones can be far off."}, "notes": ["The gradients are for atoms at rest. Vzz is the tensor's principal value of largest size. A coupling is the size of eQVzz/h, for the isotope's tabulated quadrupole moment Q (Stone, IAEA, INDC(NDS)-0833, 2021). A site's number counts its element's sites in the structure's order.", "We haven't compared a gradient at Ra with measurement, so the known error doesn't cover it.", "The values leave out spin–orbit coupling.", "The remaining notes are on the crystal's structure and ground state.", "Nearly all the compounds of Ra from which the hull is built are copies of like elements' compounds, so a missing competing phase is likelier than usual.", "The gap in r²SCAN+rVV10 is typically 20 to 30% too narrow, by our tests."], "caution": "Some of these results are doubtful; see the notes after them.", "values": {"sites": {"Ra": {"Vzz_1e21_V_per_m2": 24.0, "asymmetry": 0.86}, "Sr": {"Vzz_1e21_V_per_m2": 5.0, "asymmetry": 0.04, "isotope": "87Sr", "quadrupole_coupling_size_MHz": 36.9, "highest_NQR_line_MHz": 6.15}, "Mg": {"Vzz_1e21_V_per_m2": -0.91, "asymmetry": 0.59, "Vzz_axis": "along a", "isotope": "25Mg", "quadrupole_coupling_size_MHz": 4.37, "highest_NQR_line_MHz": 1.24}, "P1": {"Vzz_1e21_V_per_m2": -2.28, "asymmetry": 0.01}, "P2": {"Vzz_1e21_V_per_m2": 2.77, "asymmetry": 0.97}}}, "structure": {"cell": {"a": 4.465, "b": 17.548, "c": 7.454}, "sites": [["Ra", "4a", 0, 0.2022, 0], ["Sr", "4a", 0, 0.0314, 0.3086], ["Mg", "4a", 0, 0.4101, 0.1555], ["P", "4a", 0, 0.1589, 0.5748], ["P", "4a", 0, 0.4466, 0.5122]], "relaxed_in": "r²SCAN+rVV10", "starting_structure": "a guess, made by putting other elements into another crystal's structure, with its cell estimated from like compounds, by learned potentials and a fit to DFT's volumes"}, "ground_state": {"method": "r²SCAN+rVV10", "program": "dft", "energy_above_hull_meV_per_atom": 0, "magnetic_order": "none"}, "notes_on_the_results": {"notes": ["Where the asymmetry is near 1, Vzz's sign and axis say little."]}, "run_times": {"this_property": ["r²SCAN+rVV10 single point with electric field gradients (10 atoms, 160 k-points): 47 s on 4 vCPUs (Intel Xeon)."]}}